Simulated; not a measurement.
{"formula": "AuSH", "space_group": "Aem2", "property": "relaxed structure and formation energy", "method": {"name": "r²SCAN+rVV10", "program": "our DFT code", "known_error": "On molecular and organic crystals with hydrogen in our tests, none with a Hubbard U, it put 14 formation energies 0.1 eV per atom below their measured enthalpies, and made volumes 5% too small, on average. Its competing phases and elements may have used any of our builds. Put on one zero, their energies agreed within 0.13 meV per atom in nine of ten, but about one magnetic run in fifty ended in another state."}, "notes": ["The values with spin–orbit coupling rest on a further run, with no atom moved. All the others leave it out. In our tests on six compounds, our DFT code and VASP differed by 0.01 eV per atom on average in the coupling's effect on the formation energy.", "The hull is built from a list of measured and predicted phases of these elements, in the same method. Most of those were relaxed by a learned potential and then loosely by DFT, which in a few left the potential's cell as it was.", "In our tests the cohesive energies of 22 transition metals missed by 0.4 eV per atom on average, and a compound carries its elements' errors in proportion.", "The formation energy leaves out zero-point energy, which matters with so much hydrogen.", "The formation energy is relative to fcc Au, H₂ molecules and orthorhombic S₈.", "Our list of phases has no other structure of this formula, so none was compared.", "The gap in r²SCAN+rVV10 is typically 20 to 30% too narrow, by our tests.", "With spin–orbit coupling a gap in r²SCAN+rVV10 is usually too narrow, so it needn't be nearer the real one than the gap without."], "values": {"formation_energy_eV_per_atom": -0.125, "energy_above_hull_meV_per_atom": 0, "cohesive_energy_eV_per_atom": 3.2, "band_gap_eV": 1.91, "gap_is_direct": false, "least_direct_gap_eV": 2.04, "density_g_per_cm3": 7.14, "volume_Å3_per_atom": 17.84, "magnetic_order": "none", "formation_energy_with_spin_orbit_eV_per_atom": -0.112, "band_gap_with_spin_orbit_eV": 1.64, "least_direct_gap_with_spin_orbit_eV": 1.75, "dimensions_of_bonding": 1, "is_polar": true, "nearest_neighbours_Å": {"H–S": 1.36, "Au–S": 2.31}, "neighbours": {"Au": "2 S at 2.31 Å (176° apart)", "H": "1 S at 1.36 Å, facing 1 S at 2.33 Å (S–H···S 162°)", "S": "1 H at 1.36 Å and 2 Au at 2.31 Å (Au–S–Au 99°)"}, "shortest_distances_of_other_pairs_Å": {"Au–Au": 3.08}, "lowest_mixture_of_other_formulas": [{"formula": "H2S", "space_group": "Pbcm", "share_of_atoms": 0.5, "formation_energy_eV_per_atom": -0.175, "structure_is_from": "the Materials Project"}, {"formula": "AuS", "space_group": "C2/m", "share_of_atoms": 0.333, "formation_energy_eV_per_atom": -0.089, "structure_is_from": "our own calculations"}, {"formula": "Au", "share_of_atoms": 0.167}], "energy_above_that_mixture_meV_per_atom": -8}, "structure": {"cell": {"a": 4.968, "b": 6.996, "c": 6.16}, "sites": [["Au", "4a", 0, 0, 0], ["H", "4c", 0.4011, 0.25, 0.1936], ["S", "4c", 0.3026, 0.25, 0.9875]], "relaxed_in": "r²SCAN+rVV10", "before_relaxation": {"source": "a calculated one from the Open Quantum Materials Database", "space_group": "Aem2", "cell": {"a": 5.163, "b": 7.15, "c": 6.261}, "sites": [["Au", "4a", 0, 0, 0], ["H", "4c", 0.3801, 0.25, 0.1915], ["S", "4c", 0.2906, 0.25, 0.9859]]}}, "notes_on_the_results": {"notes": ["DFT reaches this structure both by itself and after a learned potential has taken the relaxation's first steps. No distortion of lower symmetry was looked for, except any that an order of spins or orbitals brings, so the crystal may be unstable against one.", "The strongest bonds, judged by their lengths, form chains, and the shortest contact between those is H–S at 2.33 Å. Between atoms other than H it is Au–Au at 3.08 Å.", "No moments survive from a start with parallel spins.", "The band gap is indirect, from the zone-boundary point k = (0.5, 0, 0) to a point near k = (0.05, 1, 0). The least direct gap lies at a point near k = (0.02, 1, 0). Here k is in the reciprocal axes of the conventional cell."]}, "run_times": {"relaxation_and_ground_state": ["The learned potential PET-MAD, first guess at the structure, which DFT may not use (6 atoms): 15 s on 4 vCPUs (AMD EPYC).", "Our DFT code, r²SCAN+rVV10 single point, 3 runs (6 atoms): from 5 s to 10 s (both of those: 96 k-points, spin-polarised) on 4 vCPUs (AMD EPYC), summing to 20 s.", "Our DFT code, r²SCAN+rVV10 relaxation, 4 runs (6 atoms): from 4 s (96 k-points, 2 steps) to 18 s (96 k-points, 11 steps) on 4 vCPUs (AMD EPYC), summing to 34 s.", "Our DFT code, r²SCAN+rVV10 relaxation (6 atoms, 360 k-points, 5 steps): 7 s on 16 vCPUs (AMD EPYC).", "Our DFT code, r²SCAN+rVV10 single point with band energies, 4 runs (6 atoms, 96 k-points): from 4 s (bands at 16 k-points) to 11 s (bands at 115 k-points) on 4 vCPUs (AMD EPYC), summing to 28 s.", "Our DFT code, r²SCAN+rVV10+SOC single point with band energies (6 atoms, 60 k-points, bands at 13 k-points): 10 s on 4 vCPUs (AMD EPYC).", "Our DFT code, r²SCAN+rVV10+SOC single point with band energies (6 atoms, 60 k-points, with a search for the band edges over many further k-points): 24 s on 16 vCPUs (Intel Xeon).", "Together these used 15 vCPU-minutes."]}}